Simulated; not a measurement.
{"formula": "RhSbS", "space_group": "Pca2_1", "property": "lattice thermal conductivity", "of": {"temperature_K": 600}, "method": {"name": "the phonons' Boltzmann equation with three-phonon, four-phonon and isotope scattering, and wave-like tunnelling between branches, on forces from r²SCAN", "program": "The DFT code, phono3py 4.13 and FourPhonon 1.3, with our own scripts for the force constants", "known_error": "In our test of r²SCAN near 300 K on 44 crystals that are bonded in three dimensions, it lay typically 13% above single crystals' measured values and 50% above polycrystals', and one in ten was off by a factor of 2."}, "notes": ["The crystal is taken as perfectly ordered, and any mixing of its elements on one kind of site, as in a solid solution, would usually lower the conductivity, and greatly if their masses differ widely.", "The conductivity is a mean over directions, for the perfect lattice as it is at 0 K, whether or not that survives to this temperature.", "The force constants were fitted to the forces in 118 randomly displaced supercells, with Born charges found by perturbation theory with r²SCAN.", "The strongest bonds set the cubic forces' share, which says little of a loosely held atom.", "The carriers' medians are weighted by the heat that each mode carries, and that of the free path needn't be the product of the other two. These medians follow whichever modes still carry the heat, so more scattering can raise them.", "Branches are counted from the lowest at each wavevector.", "The phonons' mesh has 729 wavevectors, and a listed mode's share of the heat is that of all its equivalent wavevectors together. The modes nearest Γ also stand for the longer waves that the mesh misses, so their shares, and those of the lowest frequencies, depend on the mesh.", "Tunnelling between branches is in the conductivity, and is left out of the shares of the heat and of the medians.", "The grains' walls are taken to scatter every phonon. The values by axis within one grain include tunnelling.", "Wavevectors q are in the reciprocal axes of the conventional cell.", "The values leave out spin–orbit coupling."], "caution": "The crystal's structure or ground state is in some doubt; see the notes after the results.", "structure": {"cell": {"a": 6.078, "b": 6.065, "c": 6.073}, "sites": [["Rh", "4a", 0.0073, 0.2353, 0], ["Sb", "4a", 0.1169, 0.6349, 0.1149], ["S", "4a", 0.1198, 0.1276, 0.3791]], "relaxed_in": "r²SCAN", "starting_structure": "a calculated one from the Alexandria database"}, "values": {"conductivity_W_per_m_K": 8.9, "conductivity_by_axis_W_per_m_K": {"a": 8.8, "b": 8.1, "c": 9.8}, "isotopically_pure_conductivity_W_per_m_K": 9.0, "conductivity_in_100_nm_grains_W_per_m_K": 5.3, "conductivity_by_axis_within_one_100_nm_grain_W_per_m_K": {"a": 5.4, "b": 4.5, "c": 6.0}, "frequency_below_which_heat_is_carried_in_100_nm_grains_cm-1": {"50%": 78, "90%": 140}, "percent_of_heat_by_the_lowest_three_branches_in_100_nm_grains": 71, "lattice_thermal_diffusivity_mm2_per_s": 4.1, "isochoric_heat_capacity_MJ_per_m3_K": 2.17, "heat_carriers": {"median_free_path_nm": 62, "median_speed_km_per_s": 2.9, "median_lifetime_ps": 17, "percent_of_heat_capacity_that_carries_half_the_heat": 1.2}, "frequency_below_which_heat_is_carried_cm-1": {"50%": 66, "90%": 127}, "percent_of_heat_by_frequency_cm-1": {"0 to 40": 24, "40 to 60": 20, "60 to 80": 23, "80 to 100": 12, "100 to 120": 7, "120 to 140": 7, "140 to 160": 3, "over 160": 3}, "percent_of_heat_by_branch": {"1": 28, "2": 26, "3": 27, "4": 4, "5": 3, "6": 1, "7 to 36": 11}, "modes_that_carry_the_most_heat": [{"branch": 3, "at": "q = (0, 1/9, 0)", "equivalent_wavevectors": 2, "frequency_cm-1": 36, "speed_km_per_s": 5.8, "lifetime_ps": 82, "percent_of_heat": 3.0}, {"branch": 3, "at": "q = (0, 0, 1/9)", "equivalent_wavevectors": 2, "frequency_cm-1": 36, "speed_km_per_s": 5.8, "lifetime_ps": 77, "percent_of_heat": 2.7}, {"branch": 3, "at": "q = (1/9, 0, 0)", "equivalent_wavevectors": 2, "frequency_cm-1": 36, "speed_km_per_s": 5.7, "lifetime_ps": 75, "percent_of_heat": 2.6}, {"branch": 3, "at": "q = (1/9, 1/9, 1/9)", "equivalent_wavevectors": 8, "frequency_cm-1": 56, "speed_km_per_s": 5.0, "lifetime_ps": 28, "percent_of_heat": 2.3}, {"branch": 2, "at": "q = (1/9, 1/9, 1/9)", "equivalent_wavevectors": 8, "frequency_cm-1": 37, "speed_km_per_s": 3.4, "lifetime_ps": 56, "percent_of_heat": 2.1}, {"branch": 1, "at": "q = (1/9, 1/9, 1/9)", "equivalent_wavevectors": 8, "frequency_cm-1": 36, "speed_km_per_s": 3.3, "lifetime_ps": 53, "percent_of_heat": 1.9}, {"branch": 3, "at": "q = (1/9, 1/9, 0)", "equivalent_wavevectors": 4, "frequency_cm-1": 47, "speed_km_per_s": 5.2, "lifetime_ps": 32, "percent_of_heat": 1.6}, {"branch": 3, "at": "q = (0, 1/9, 1/9)", "equivalent_wavevectors": 4, "frequency_cm-1": 47, "speed_km_per_s": 5.2, "lifetime_ps": 31, "percent_of_heat": 1.5}], "heat_capacity_weighted_anharmonic_linewidth_percent_of_frequency": 0.76, "cubic_forces_at_classical_thermal_displacements_percent_of_harmonic": 18, "four_phonon_percent_of_heat_carrying_phonons_scattering": 5, "tunnelling_percent_of_conductivity": 1}, "ground_state": {"method": "r²SCAN", "program": "dft", "energy_above_hull_meV_per_atom": 0, "magnetic_order": "none"}, "notes_on_the_results": {"notes": ["The conductivity would be 5% higher without four-phonon scattering, and unchanged in the relaxation-time approximation.", "Our own correction for the longest sound waves, which phono3py's mesh samples poorly, gives 11% of the conductivity.", "By the fitted force constants, the lowest optical mode at Γ is 112 cm⁻¹, moving the atoms mostly along c, with 62% of its kinetic energy on Sb and 33% on Rh; and the lowest mode of the waves that double the cell, at q = (0, 1/2, 0), is 70 cm⁻¹, moving the atoms mostly along c, with 62% of its kinetic energy on Sb and 32% on Rh. A mode can be low because its atoms are heavy, so these shares needn't show which atom is held most loosely.", "A separate calculation of its harmonic spectrum, by frozen waves, found no imaginary mode at its own wavevectors.", "The remaining notes are on the crystal's structure and ground state.", "Without spin–orbit coupling, a narrow gap in r²SCAN of a compound of Sb, Te, Hg or Tl can be too wide as well as too narrow."]}, "run_times": {"this_property": ["Drawing of randomly displaced supercells: 2 s on 4 vCPUs (AMD EPYC).", "r²SCAN single point, 96 runs: from 5 s (36 atoms, 12 k-points) to 56 s (60 atoms, 18 k-points) on 16 vCPUs, summing to 24 min.", "r²SCAN single point, 26 runs: from 16 s (36 atoms, 2×2×2 k-mesh) to 50 s (48 atoms, 6 k-points) on 4 vCPUs (Intel Xeon), summing to 12 min.", "r²SCAN DFPT permittivity and Born charges with their ground state (12 atoms, 96 k-points, further k-points of its own for the field's response): 70 s on 16 vCPUs (Intel Xeon).", "phono3py and FourPhonon, phonon Boltzmann transport with three-phonon scattering and randomly sampled four-phonon processes, after a fit of force constants to given forces (12 atoms, 729 three-phonon q-points): 4.3 min on 16 vCPUs (AMD EPYC).", "Together these used 8.5 vCPU-hours."]}}